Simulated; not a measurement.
{"formula": "Fe", "space_group": "Fd-3m", "property": "orbital make-up of the electronic states", "method": {"name": "r²SCAN, with Löwdin's projections of the states", "program": "our DFT code", "known_error": "In our tests on 61 crystals, our DFT code and VASP agreed within 0.05 eV on a centre and 1 point on a share nine times in ten, but another choice of orbitals often changes a share by 10 to 60% of itself, and typically moves a centre by 0.1 eV, or by 0.3 for an early metal's d and 0.7 for a metal's p."}, "notes": ["Our DFT code projects the states on free atoms' orbitals, made orthogonal by Löwdin's method, and our own script averages over energy, so counts and shares are approximate.", "A shell's centre is the mean energy of the middle 80% of its filled states, over all its element's atoms, and its marks are the means around their 10% and 90% points. Its count includes its share of the bonds, so a formally empty shell has one too.", "Energies are from the Fermi level, and states are counted down to −12 eV. A shell may have gaps between its marks, so its centre is a mean and needn't be a level. Weight in a distant band can pull a mark far out, and the centre too.", "Densities of states are of both spins, and are converged to about 5%, except beside narrow peaks and in dips. Those at the Fermi level are averaged over about 0.1 eV, so beside a steep edge they take in its tail.", "The rest of the states lies in shells that aren't named, such as most elements' outer s, or in no orbital, as between the atoms. Most metals' empty p shells aren't projected on, so their neighbours' counts and shares take in part of that weight.", "The remaining notes are on the crystal's structure and ground state.", "r²SCAN can give a metal moments that are too large, or that the real one lacks, and can choose the wrong order."], "caution": "The crystal's structure or ground state is in some doubt; see the notes after the results.", "structure": {"origin_choice": 2, "cell": {"a": 6.66}, "sites": [["Fe", "8a", 0.125, 0.125, 0.125], ["Fe", "16d", 0.5, 0.5, 0.5]], "relaxed_in": "r²SCAN", "starting_structure": "a calculated one from the Alexandria database"}, "values": {"filled_shells": {"Fe 3d": {"electrons_per_atom": 6.8, "centre_eV": -2.59, "lower_mark_eV": -4.6, "upper_mark_eV": -0.9}}, "states_at_the_fermi_level_per_eV_per_atom": 0.21, "mean_states_per_eV_per_atom_in_ranges_from_the_fermi_level": {"−1.5 to 0 eV": 1.33, "−0.3 to 0 eV": 0.28, "0 to 0.3 eV": 0.34, "0 to 1.5 eV": 0.7}, "shares_at_the_fermi_level_percent": {"Fe 3d": 61, "the rest": 39}, "states_at_the_fermi_level_per_eV_per_atom_of_its_element": {"Fe 3d": 0.13}}, "ground_state": {"method": "r²SCAN", "program": "our DFT code", "energy_above_hull_meV_per_atom": 128, "magnetic_order": "ferromagnetic"}, "notes_on_the_results": {"notes": ["Within 1.5 eV of the Fermi level the density of states, per eV and atom and averaged over about 0.1 eV, is highest (2.70) at −0.95 eV. It stays above half of that from −2.12 to −0.73 eV, which reaches beyond those 1.5 eV. Within 1.5 eV of the Fermi level it is lowest (0.21) at the Fermi level.", "The remaining notes are on the crystal's structure and ground state.", "Another structure of this formula, a measured one (COD 9006587) in space group Im-3m, lies 128 meV per atom below the crystal."]}, "run_times": {"this_property": ["Our DFT code, r²SCAN single point with density of states (6 atoms, 9×9×9 k-mesh, 17×17×17 k-mesh for the density of states, spin-polarised): 64 s on 4 vCPUs (Intel Xeon)."]}}